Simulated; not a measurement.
{"formula": "HgHfS2", "space_group": "R3m", "property": "orbital make-up of the electronic states", "method": {"name": "r²SCAN+rVV10, with Löwdin's projections of the states", "program": "our DFT code", "known_error": "In our tests on 61 crystals, our DFT code and VASP agreed within 0.05 eV on a centre and 1 point on a share nine times in ten, but another choice of orbitals often changes a share by 10 to 60% of itself, and typically moves a centre by 0.1 eV, or by 0.3 for an early metal's d and 0.7 for a metal's p."}, "notes": ["Our DFT code projects the states on free atoms' orbitals, made orthogonal by Löwdin's method, and our own script averages over energy, so counts and shares are approximate.", "A shell's centre is the mean energy of the middle 80% of its filled states, over all its element's atoms, and its marks are the means around their 10% and 90% points. Its count includes its share of the bonds, so a formally empty shell has one too.", "Energies are from the valence-band top, and states are counted down to −17 eV. A shell may have gaps between its marks, so its centre is a mean and needn't be a level. Weight in a distant band can pull a mark far out, and the centre too.", "The shares of the highest filled and the lowest empty state are means over any states that are degenerate with them. Those within 0.3 eV can differ, since a flatter band nearby can outweigh that state.", "These states are calculated without spin–orbit coupling, which would split Hf 5d and Hg 5d."], "caution": "Some of these results are doubtful; see the notes after them.", "structure": {"cell": {"a": 3.598, "c": 26.434}, "sites": [["Hg", "3a", 0, 0, 0], ["Hf", "3a", 0, 0, 0.1688], ["S", "3a", 0, 0, 0.5572], ["S", "3a", 0, 0, 0.7803]], "relaxed_in": "r²SCAN+rVV10", "starting_structure": "a calculated one from the Alexandria database"}, "values": {"filled_shells": {"Hg 5d": {"electrons_per_atom": 10.0, "centre_eV": -5.07, "lower_mark_eV": -5.4, "upper_mark_eV": -4.7}, "Hf 5d": {"electrons_per_atom": 2.6, "centre_eV": null, "lower_mark_eV": null, "upper_mark_eV": -2.5}, "S 3p": {"electrons_per_atom": 4.6, "centre_eV": -3.56, "lower_mark_eV": -5.3, "upper_mark_eV": -1.9}}, "shares_within_0.3_eV_of_the_valence_band_top_percent": {"Hf 5d": 3, "S 3p": 2, "Hg 5d": 1, "the rest": 94}, "shares_within_0.3_eV_of_the_conduction_band_bottom_percent": {"Hf 5d": 67, "S 3p": 19, "the rest": 14}, "shares_of_the_highest_filled_state_percent": {"Hf 5d": 2, "S 3p": 2, "Hg 5d": 1, "the rest": 96}, "shares_of_the_lowest_empty_state_percent": {"Hf 5d": 66, "S 3p": 18, "the rest": 16}}, "ground_state": {"method": "r²SCAN+rVV10", "program": "our DFT code", "energy_above_hull_meV_per_atom": 47, "magnetic_order": "none"}, "notes_on_the_results": {"notes": ["Part of Hf 5d lies far down, among the s bands, which pull its lower mark down to −12.7 eV, and can pull its centre too, which comes out at −4.89 eV, so neither is given as a value.", "The rest of the states lies in shells that aren't named, such as most elements' outer s, or in no orbital, as between the atoms. At the valence-band top it is so large that the named shells are a poor description. Most metals' empty p shells aren't projected on, so their neighbours' counts and shares take in part of that weight.", "The remaining notes are on the crystal's structure and ground state.", "The crystal's relaxation began in space group Cm with 4 atoms in the primitive cell, and ended within 0.03 Å of the higher symmetry of space group R3m.", "The crystal's strongest bonds, judged by their lengths, formed layers before its relaxation, and now form a three-dimensional network.", "In r²SCAN+rVV10, a gap as narrow as this crystal's is often half the real one, or less."]}, "run_times": {"this_property": ["Our DFT code, r²SCAN+rVV10 single point with density of states (4 atoms, 10×10×10 k-mesh, 18×18×18 k-mesh for the density of states): 91 s on 16 vCPUs (Intel Xeon)."]}}